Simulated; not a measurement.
{"fragment": "SiF2I", "formula": "SiF2I", "face": "C49-TiSi₂(021)", "about": "Part of a network of reactions for the thermal atomic layer deposition of TiSi2 on itself. The slab was cut from the crystal at rev-vdW-DF2's lattice (a = 3.537, b = 13.585, c = 3.572 Å), and is 8.6 Å thick, with its lowest 56% of atoms held and Si outermost. In rev-vdW-DF2 it had the lowest surface energy, by only 0.1%, of 34 endings of 9 low-index faces that aren't polar, each in its smallest cell, at chemical potentials midway between those of the film's equilibria with its two neighbouring solids. In rev-vdW-DF2's tests of this slab with Cl, CO and an adatom, a finer k-mesh than the energies' moved an energy of adsorption by up to 0.010 eV (0.7%), a wider cell (where the site was the same) by 0.01 eV (0.8%), and more held layers by 0.04 eV (3.3%), where the percentages are of those energies' mean size. By rev-vdW-DF2's static energies this ending would take up more Si even at the film's Si-poor limit, so a lone fragment here binds to a face that would probably be partly covered. The solid TiSi2 of a cycle's reactions is the usual form, against which this one's static energy is -0.015 eV an atom in rev-vdW-DF2. The film is taken to be this form of the crystal, though it may grow in another, or be amorphous.", "method": "Plane-wave PAW DFT. rev-vdW-DF2 made the structures and vibrations, from starts that learned potentials proposed, and r²SCAN+rVV10, optB88-vdW and RPBE are single points on those structures. optB88-vdW is close kin to rev-vdW-DF2, so their agreement shows little, and RPBE has no dispersion, so it binds large fragments too weakly. A star marks what is adsorbed. Each fragment is alone in its cell on a clean face, where a film that grows is crowded and rough. Energies are electronic, with no zero-point energy unless they say so. The slab is Ti30Si60, with its lowest 50 atoms held, in a cell of 1.36 nm² by 25 Å, with a dipole correction. Its k-mesh is 2×2 shifted for structures and 3×3 for energies, which are extrapolated from a Gaussian smearing of 0.2 eV. Each energy had a search for lower electronic states. rev-vdW-DF2's also tested for a magnet, and the other methods have spin only where it found one. Free molecules and solids were relaxed in rev-vdW-DF2 too, in cells and meshes of their own, and each method has one cutoff for them and the slab. Atoms count as bonded within 1.22 times the sum of their covalent radii plus 0.1 Å, and hollows of different stacking aren't told apart. Wavenumbers are with the slab held still, so by the reduced mass the stretch of a bond to one of its atoms is too low, by up to about half where that atom is much the lighter.", "search": "The learned potential PET-MAD relaxed 112 starts, which were made by docking it at random sites. It then tried 64 changes to the lowest. Another learned potential relaxed 144 more starts. DFT relaxed 6 of the proposed structures.", "known_errors": ["Against 9 binding energies of H, O and small molecules on Ru, Rh and Ir, derived from measurements, the mean absolute error was 0.33 eV (29% of the mean size) in rev-vdW-DF2, 0.49 (43%) in r²SCAN+rVV10, 0.33 (29%) in optB88-vdW and 0.29 (25%) in RPBE. In rev-vdW-DF2, all of them were too strong. RPBE's error is mostly that of NH₃ and two alkanes, which it binds too weakly or not at all. In rev-vdW-DF2, 7 differences between them of over 0.2 eV (0.61 on average) were 25% off, and 100% had the right sign. So rev-vdW-DF2 missed our pass mark (0.2 eV and 25%, with differences under 50% off and 85% right in sign). Trends between faces are barely tested. No measured case had a halogen, a precursor or a large ligand, or was on Mo or a compound.", "A random 75 early fragments were searched again, about three times as hard and from another seed. In rev-vdW-DF2 that found a state over 0.1 eV lower (3% of a mean formation energy) in 6 of them, by at most 0.8 eV. The larger ones among them had had about 50 to 65 starts on PET-MAD, where later ones have 112."], "first_starts_that_became_something_else_on_PET-MAD": {"SiF2* + I*": 25, "SiFI* + F*": 5}, "formation_energy_eV": {"reaction": "2 HF(g) + SiH4(g) + HI(g) → SiF2I* + 3.5 H2(g)", "rev-vdW-DF2": -3.96, "r²SCAN+rVV10": -4.23, "optB88-vdW": -4.12, "RPBE": -3.04, "range": "1.19 eV, 31% of their mean size (0.27 eV without RPBE)", "signs": "agree"}, "in_rev-vdW-DF2": {"bonded": "Si to 1 Si", "bonds_to_the_slab_Å": {"Si2–Si(s)": [2.34]}, "own_bonds_Å": {"F1–Si2": 1.6, "Si2–F3": 1.6, "Si2–I4": 2.48}, "bader_charge_e": -0.27, "bader_charges_e": {"F1": -0.86, "Si2": 1.92, "F3": -0.86, "I4": -0.46}, "work_function_eV": {"clean": 4.95, "with_it": 5.08}, "largest_move_of_a_slab_atom_Å": 0.2, "wavenumbers_cm-1": "9 21 32 59 137 153 171 193 335 399 810 876", "poses_and_their_eV_above_it_on_the_structures_mesh": [["Si to 1 Si", 0.0], ["Si to 1 Si; I to 1 Si and 2 Ti", 0.18], ["Si to 1 Si and 1 Ti; I to 1 Si", 0.25]], "structure_Å": "F1 0.00 0.00 2.40; Si2 0.39 -1.47 1.89; F3 1.89 -1.71 2.41; I4 -1.05 -3.05 3.13; Si(s) 0.12 -1.78 -0.41"}, "doubts": ["Some of these results are doubtful; see the notes after them."], "notes_on_the_results": {"doubts": ["It has a pose 0.14 eV lower in rev-vdW-DF2 that counts as broken, though its Si–I distance is only 3.43 Å, so its energy depends on where a bond is taken to end.", "In DFT 1 of its 6 starts didn't stay whole, and the lowest of those became SiF2* + I*, so this minimum may be a high and short-lived one, whose energy is no guide to how strongly the face binds it."]}, "run_times": ["a search for a fragment's poses with the learned potential PET-MAD (94 atoms): 570 s on 16 vCPUs (AMD EPYC).", "relaxations with a learned potential, and not DFT (94 atoms): 23 s on one shared H100.", "rev-vdW-DF2 relaxation of a slab, 7 runs (90 to 94 atoms): 52 to 241 s each on 16 vCPUs (AMD EPYC, Intel Xeon).", "rev-vdW-DF2 single point on a slab, with a search for lower electronic states, 3 runs (90 to 94 atoms): 31 to 313 s each on 16 vCPUs (AMD EPYC, Intel Xeon).", "r²SCAN+rVV10 single point on a slab, with a search for lower electronic states, 2 runs (90 to 94 atoms): 119 to 221 s each on 16 vCPUs (AMD EPYC, Intel Xeon).", "optB88-vdW single point on a slab, with a search for lower electronic states, 2 runs (90 to 94 atoms): 33 to 70 s each on 16 vCPUs (AMD EPYC).", "RPBE single point on a slab, with a search for lower electronic states, 2 runs (90 to 94 atoms): 44 to 53 s each on 16 vCPUs (AMD EPYC).", "rev-vdW-DF2 force constants of an adsorbate by finite differences in the DFT code (94 atoms): 270 s on 16 vCPUs (AMD EPYC)."]}